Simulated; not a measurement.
{"formula": "Ag3SnTe4", "space_group": "Pmn2_1", "property": "plasma frequency and Fermi velocity", "method": {"name": "r²SCAN+rVV10", "program": "The DFT code and BoltzTraP2 26.3.1", "known_error": "In our tests on 28 metals, its plasma frequencies missed the measured ones by 13% in the median and were mostly too high, most of all in the magnets Fe and FeSn, at 1.7 and 2.6 times the measured."}, "notes": ["BoltzTraP2 interpolated the bands from 200 irreducible k-points. The sums over the Fermi surface are at 300 K, without spin–orbit coupling. The plasma frequency is Drude's, unscreened. All electrons are taken to have one mean free path λ, which isn't calculated. Correlations that make electrons heavier are left out."], "caution": "The crystal's structure or ground state is in some doubt; see the notes after the results.", "structure": {"cell": {"a": 8.823, "b": 7.759, "c": 7.495}, "sites": [["Ag", "2a", 0, 0.1604, 0], ["Ag", "4b", 0.2483, 0.3297, 0.4923], ["Sn", "2a", 0, 0.8343, 0.499], ["Te", "2a", 0, 0.1678, 0.634], ["Te", "2a", 0, 0.8303, 0.1272], ["Te", "4b", 0.2473, 0.3397, 0.1275]], "relaxed_in": "r²SCAN+rVV10", "starting_structure": "a calculated one from the Alexandria database"}, "values": {"plasma_frequency_eV": 2.06, "rms_fermi_velocity_1e5_m_per_s": 3.35, "resistivity_times_mean_free_path_1e-16_ohm_m2": 40.9, "lowest_plasma_frequency_eV": 1.86, "highest_plasma_frequency_eV": 2.15, "resistivity_times_mean_free_path_along_best_axis_1e-16_ohm_m2": 37.6, "resistivity_times_mean_free_path_along_worst_axis_1e-16_ohm_m2": 49.1}, "ground_state": {"method": "r²SCAN+rVV10", "program": "dft", "energy_above_hull_meV_per_atom": 51, "magnetic_order": "none"}, "notes_on_the_results": {"notes": ["The plasma frequency is 2.15 eV along c, 2.14 along a and 1.86 along b, with a root mean square of 2.06. On their own k-mesh, these sums have 0.46 states per eV and atom at the Fermi level.", "The resistivity times λ is 37.6 × 10⁻¹⁶ Ω m² along c, 38.0 along a and 49.1 along b, with a harmonic mean of 40.9.", "The remaining notes are on the crystal's structure and ground state.", "Another structure of this formula, one from Alexandria in space group I-42m, lies 6 meV per atom below the crystal."]}, "run_times": {"this_property": ["r²SCAN+rVV10 single point with band energies, 5 runs (16 atoms, 96 k-points): from 41 s (bands at 36 k-points) to 4.1 min (bands at 320 k-points) on 16 vCPUs (Intel Xeon), summing to 11 min.", "BoltzTraP2, band interpolation and Boltzmann transport, 3 runs (16 atoms, 6 bands): from 2 s (36 irreducible k-points) to 3 s (200 irreducible k-points) on 4 vCPUs (AMD EPYC), summing to 7 s.", "Together these used 2.9 vCPU-hours."]}}